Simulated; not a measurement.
{"formula": "Y2CuZn", "space_group": "P4/mmm", "property": "optical response and colour of a metal", "method": {"name": "r²SCAN", "program": "dft", "known_error": "In our tests on 21 metals, its reflectance near 633 nm missed the measured one by 4 percentage points in the median, but by 19 to 28 in copper, TiN and AuAl₂, and in an earlier test by 38 in VN."}, "notes": ["The spectrum is that of independent particles, without local fields or spin–orbit coupling. The free electrons' damping isn't calculated, but taken as 0.1 eV. The transitions between bands are smeared by 0.1 eV, and their lifetimes, which would smooth peaks and dips, are left out.", "A reflectance is a flat surface's at normal incidence, and the colour is that of its mirror reflection in daylight. They and ε are means over polarisations. The film is free-standing and has that mean ε, and the sunlight is AM1.5G. The sphere is far smaller than the wavelength, and a value for a range is a mean over photon energy. The dip is the lowest clear local minimum from 390 to 750 nm, and its place is only rough.", "r²SCAN puts the filled d bands of Cu too high, so any transitions from them begin too low, in a true metal by some tenths of an eV.", "The lowest plasmon is taken as the first energy at which ε₁ rises through zero with an ε₂ under 2, or under 5 if that zero is sharp. The strongest peak of energy loss can lie far higher. Over 8 eV ε₁ often grazes zero, so the plasmon can be many eV wide, and another zero could have counted. Its energy hasn't been tested against measurement."], "caution": "The crystal's structure or ground state is in some doubt; see the notes after the results.", "structure": {"cell": {"a": 4.964, "c": 3.524}, "sites": [["Y", "2e", 0, 0.5, 0.5], ["Cu", "1a", 0, 0, 0], ["Zn", "1c", 0.5, 0.5, 0]], "relaxed_in": "r²SCAN", "starting_structure": "a calculated one from the Alexandria database"}, "values": {"unscreened_plasma_energy_of_free_electrons_eV": 4.21, "least_unscreened_plasma_energy_over_polarisations_eV": 4.04, "polarisation_of_plasmon_and_onset": "along c", "lowest_plasmon_eV": 12.29, "interband_onset_eV": null, "reflectance_percent": {"450 nm": 38, "550 nm": 43, "633 nm": 47, "650 nm": 48}, "permittivity_at_633_nm": {"ε1": -1.1, "ε2": 12}, "dip_in_reflectance": {"wavelength_nm": 430, "reflectance_percent": 38}, "interband_ε2": {"0.5 eV": 78, "0.75 eV": 27, "1 eV": 23, "1.25 eV": 17, "1.5 eV": 12, "2 eV": 12, "3 eV": 9.8, "5 eV": 6.1}, "plasmonic_quality_−ε1/ε2_at_633_nm": 0.09, "colour_CIELAB": {"L*": 72, "a*": 2, "b*": 6, "C*": 6}, "sunlight_absorbed_by_an_opaque_piece_percent": 45, "daylight_through_a_10_nm_film_percent": 39, "width_of_hyperbolic_range_eV": 0.0, "absorption_of_a_small_sphere_in_water_um2_per_um3": {"400 to 700 nm": 21, "700 to 1350 nm": 8.8}, "mean_interband_ε2_from_800_to_2500_nm": 26}, "ground_state": {"method": "r²SCAN", "program": "dft", "energy_above_hull_meV_per_atom": 20, "magnetic_order": "none"}, "notes_on_the_results": {"notes": ["The free electrons' plasma energy is 4.21 eV (4.0 across c and 4.5 along c). The plasmon is given for light polarised along c, where the crystal conducts best. That polarisation's ε₁ first rises through zero at 2.13 eV, but with an ε₂ of 11 that is too damped to count as a plasmon. The lowest zero that is sharp, or has little loss, is the plasmon at 12.29 eV.", "Up to 8 eV, the mean ε₂ of the transitions between bands has a local peak of 12 at 3.6 eV. For light polarised along c, the ε₂ of the transitions between bands is already over 1 at 0.3 eV, the lowest energy that is looked at, so no onset is given. A clear window, in which it stays under 1 just above the plasmon, is looked for only where the plasmon lies under 5 eV.", "The absorption of a small sphere of it in water has no strong, clear peak between 0.5 and 5 eV, but rises to 88 μm² per μm³ by 5 eV. The sphere's plasmon needs ε₁ near −3.5 and a small ε₂.", "From 2.13 eV to 2.35 eV, ε₁ is negative for one polarisation and positive for another, and that is the widest of several such stretches. But to count as hyperbolic it has to be larger in size than ε₂ in both, and no such range is 0.05 eV wide. Within that stretch it comes nearest at 2.27 eV, where ε is −0.72 + 10i across c and 0.76 + 10i along c.", "The remaining notes are on the crystal's structure and ground state.", "The crystal's relaxation began in space group Pm with 4 atoms in the primitive cell, and ended within 0.03 Å of the higher symmetry of space group P4/mmm.", "Another structure of this formula, one built by analogy with a form of Tb₂CuZn, in space group P4/mmm too but with its atoms arranged differently, lies 6 meV per atom below the crystal."]}, "run_times": {"this_property": ["r²SCAN single point with independent-particle optics (4 atoms, 648 k-points, 324-point k-mesh for the optics, 64 bands, k·p interpolation between the k-points): 37 s on 4 vCPUs (Intel Xeon)."]}}